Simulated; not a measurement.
{"formula": "MgPd2Au", "space_group": "P4/mmm", "property": "optical response and colour of a metal", "method": {"name": "r²SCAN", "program": "dft", "known_error": "In our tests on 21 metals, its reflectance near 633 nm missed the measured one by 4 percentage points in the median, but by 19 to 28 in copper, TiN and AuAl₂, and in an earlier test by 38 in VN."}, "notes": ["The spectrum is that of independent particles, without local fields or spin–orbit coupling. The free electrons' damping isn't calculated, but taken as 0.1 eV. The transitions between bands are smeared by 0.1 eV, and their lifetimes, which would smooth peaks and dips, are left out.", "A reflectance is a flat surface's at normal incidence, and the colour is that of its mirror reflection in daylight. They and ε are means over polarisations. The film is free-standing and has that mean ε, and the sunlight is AM1.5G. The sphere is far smaller than the wavelength, and a value for a range is a mean over photon energy.", "r²SCAN puts the filled d bands of Au too high, so any transitions from them begin too low, in a true metal by some tenths of an eV.", "The lowest plasmon is taken as the first energy at which ε₁ rises through zero with an ε₂ under 2, or under 5 if that zero is sharp."], "structure": {"cell": {"a": 4.065, "c": 3.828}, "sites": [["Mg", "1a", 0, 0, 0], ["Pd", "2e", 0, 0.5, 0.5], ["Au", "1c", 0.5, 0.5, 0]], "relaxed_in": "r²SCAN", "starting_structure": "a calculated one from the Alexandria database"}, "values": {"unscreened_plasma_energy_of_free_electrons_eV": 6.1, "least_unscreened_plasma_energy_over_polarisations_eV": 5.82, "polarisation_of_plasmon_and_onset": "along c", "lowest_plasmon_eV": null, "interband_onset_eV": null, "reflectance_percent": {"450 nm": 58, "550 nm": 58, "633 nm": 60, "650 nm": 59}, "permittivity_at_633_nm": {"ε1": -4.4, "ε2": 24}, "interband_ε2": {"0.5 eV": 23, "0.75 eV": 19, "1 eV": 12, "1.25 eV": 14, "1.5 eV": 17, "2 eV": 22, "3 eV": 9.8, "5 eV": 4.7}, "plasmonic_quality_−ε1/ε2_at_633_nm": 0.19, "colour_CIELAB": {"L*": 81, "a*": 1, "b*": 1, "C*": 1}, "sunlight_absorbed_by_an_opaque_piece_percent": 38, "daylight_through_a_10_nm_film_percent": 23, "width_of_hyperbolic_range_eV": 0.0, "absorption_of_a_small_sphere_in_water_um2_per_um3": {"400 to 700 nm": 18, "700 to 1350 nm": 7.0}, "mean_interband_ε2_from_800_to_2500_nm": 16}, "ground_state": {"method": "r²SCAN", "program": "dft", "energy_above_hull_meV_per_atom": 0, "magnetic_order": "none"}, "notes_on_the_results": {"notes": ["The free electrons' plasma energy is 6.10 eV (5.8 across c and 6.6 along c). The plasmon is given for light polarised along c, where the crystal conducts best. That polarisation's ε₁ first rises through zero at 7.31 eV, but with an ε₂ of 2.6 that is too damped to count as a plasmon. With such a loss a zero counts only if its width is under a fifth of its energy, and this one's width is more than that energy. That polarisation has no plasmon up to 24 eV.", "Up to 8 eV, the mean ε₂ of the transitions between bands has a local peak of 24 at 1.9 eV. For light polarised along c, the ε₂ of the transitions between bands is already over 1 at 0.3 eV, the lowest energy that is looked at, so no onset is given.", "The absorption of a small sphere of it in water has no strong, clear peak between 0.5 and 5 eV, but rises to 91 μm² per μm³ by 5 eV. The sphere's plasmon needs ε₁ near −3.5 and a small ε₂.", "From 6.46 eV to 7.02 eV, ε₁ is negative for one polarisation and positive for another, and that is the widest of several such stretches. But to count as hyperbolic it has to be larger in size than ε₂ in both, and no such range is 0.05 eV wide. Within that stretch it comes nearest at 6.84 eV, where ε is 0.07 + 3.6i across c and −0.19 + 2.8i along c."]}, "run_times": {"this_property": ["r²SCAN single point with independent-particle optics (4 atoms, 896 k-points, 448-point k-mesh for the optics, 63 bands, k·p interpolation between the k-points): 35 s on 4 vCPUs (AMD EPYC)."]}}